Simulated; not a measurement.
{"title": "A matched pair for the selective deposition of Al₂O₃: AlMe₂(OiPr), with aniline as the inhibitor, on W(110) and on SiO₂", "precursor": "AlMe₂(OiPr) [isopropoxodimethylaluminium]", "inhibitor": "aniline", "co-reactant": "H₂O [water]", "series": ["Selective deposition: each precursor, after aniline, on two surfaces. The first is bare W(110), and the second is amorphous SiO₂ with 4.1 OH per nm²", "Selective deposition: AlMe₂(OiPr) [isopropoxodimethylaluminium], after each inhibitor, on two surfaces. The first is bare W(110), and the second is amorphous SiO₂ with 4.1 OH per nm²"], "method": "Plane-wave PAW DFT, on periodic slabs. Learned potentials quenched any glass and proposed the poses and paths, and r²SCAN+rVV10 refined the lowest, so it gives the structures, bond lengths and charges. The other functionals' energies are single points on those structures, with hybrids only where the slab has a gap. A lower pose or path may exist, and only a few sorts of first reaction were searched. On a layer those were up to three sorts at what is left of the surface, and one attack on the inhibitor.", "known_errors": "Such calculations failed our test of whether they predict a measured selectivity. A kinetic rule, which we fixed beforehand, turned their energies into a call of growth on one surface, on the other, or with no selectivity. It was right for 22 of 50 published cases (44%), where always saying “no selectivity” is right for 25. Of the 25 selective cases it got 6 and had 3 backwards, and it called 9 of the other 25 selective. Where all the functionals agreed it was right for 19 of 38. On 24 further cases it got 11, as does that same guess. This tests the slabs, the energies and that rule together, and says nothing of any one energy's accuracy. The simpler comparisons of rates that are given here weren't tested themselves, and neither they nor the methods' agreement should be read as a forecast of whether or where a film grows. Each surface is one small, ideal patch, which is taken to stay as it is. A rate is that of the most reactive site that was found, however scarce, so a face with few such sites can seem as reactive as one with many. Steps, grain boundaries, dirt, later reactions, the precursor's decomposition in the gas and the growth of nuclei are left out, so a ratio of first steps' rates isn't a film's selectivity. This method's transition states missed our check against measurements: r²SCAN+rVV10 put 18 of 19, mostly of small molecules on silicon and metals, lower against the gas than experiments do, and was off by 0.38 eV on average (76% of their mean size, or 3.7 decades in a rate at 250 °C), and rev-vdW-DF2 by 0.30 eV (59%). A second check judged r²SCAN+rVV10's mean errors by pass marks that we fixed beforehand. Its measurements are mostly of small molecules, and its desorptions mostly of weakly bound ones, near 200 K. The 55 free-energy barriers to desorption from metals were 22% off, mostly too high, which passes, but is no better than guessing one value for all (rev-vdW-DF2 was 30% off, mostly too low, and misses). Without Au and Ag r²SCAN+rVV10's error is 32%, which would miss. The 31 on bare oxides and graphite were 18% off, which passes (rev-vdW-DF2 was 29% off, and misses). The 20 prefactors of desorption were 1.5 decades off, mostly too high, which only just passes, but is no better than guessing one value for all. The 16 free-energy barriers to a first reaction on metals were 26% off, mostly too low, which misses (rev-vdW-DF2 was 26% off, mostly too low, and misses). The 14 free-energy barriers to a layer's decomposition on metals were 51% off, mostly too high, which misses, and is no better than guessing one value for all (rev-vdW-DF2 was 50% off, and misses). The worst was four times too high, in a perfect layer that left its fragments no free site, and 3 more layers gave no value. The 10 chances that a precursor reacts at a collision were 4.2 decades off, too high in 8, which misses, and is no better than guessing one value for all (rev-vdW-DF2 was 4.0 decades off, too high in 8, and misses). About half of those references are our estimates from the dose that saturates a face, whereas the calculation is for its best site. The 12 chances that H₂ or CH₄ reacts at a collision with a metal were 1.6 decades off, too high in 12, which passes (rev-vdW-DF2 was 1.0 decades off, too high in 10, and passes). The 43 full layers' densities were 27% off, which misses. On metals the outcome was right for 42 of 43 molecules that react on heating, and 18 of 27 that leave whole, which misses. Another 5 of its slowest cases hadn't ended. No rate was checked for a precursor of Mo, Ru or Hf, on a native oxide, or for any precursor on a layer. The SiO₂ slab isn't in its lowest form. The values here count from the slab as it was prepared, unless they say otherwise.", "definitions": "Energies are electronic ones, in eV, with no zero-point term. A binding energy, a top and a reaction energy count from the surface and the molecule apart, and are negative where they lie lower. A reaction's top is its highest saddle, or what stands in for one, and its products may lie higher still. Its barrier is that top above the whole molecule's bound state, as it's given. No barrier was searched between that state and the gas or a path's start, so the desorption barrier is taken as the binding's size. A reaction's values are those of the site where its path was followed, and its product may lie lower at another. A table of the fastest reaction's rates takes each method's own fastest at each temperature. But on a layer each reaction's way in from the gas was followed too, and gives the top where it's the harder step. A layer's loss counts from the intact layer, with any co-reactant apart. It's that of one of the better-held molecules, so a weaker one may go sooner, and the last ones later. A method that has no value for it is given r²SCAN+rVV10's in the fates. Those and the uptakes are a freshly dosed layer's, before any co-reactant. A star marks what is bound to the surface, and ·H a molecule or ligand that has taken up a hydrogen.", "rates": {"about": "Rates are by transition-state theory, from each named method's energies on r²SCAN+rVV10's structures, with a value for each temperature. The spread is the range of the methods' logarithms. rev-vdW-DF2 and optB88-vdW are close kin, so their agreement shows little. Gases are ideal, with their translation, rigid rotation, symmetry number and spin. Calculated vibrations are r²SCAN+rVV10's harmonic ones, of the whole molecule and of the surface's light atoms that it engages. A small imaginary one counts as real, and any under 50 cm⁻¹ is raised to that. Estimated vibrations come from a rule of ours, which turns a gas's rigid motions into soft vibrations and is fitted to calculated ones, so their prefactors are only typical ones. On 919 calculated states, most of them outside that fit, it misses the free energy's thermal part by 12% on average (about 13-fold in a rate at 280 °C), and by far more with bulky ligands, so it's shifted to match a like calculated state where there is one. For a bulky precursor that is bonded or reacting on an insulator's layer, that shift instead comes from fits of ours to how tightly its structure is held, made on about 4,000 calculated states. With each face left out in turn, they miss those states' thermal part by 5% on average (about threefold in a rate at 250 °C). They're less sure in the most crowded states, and at a top that is no saddle. On a conductor's layer the same fits are used, and are less sure, since they were made on insulators. They're corrected there by half of their mean miss on the clean face, for that precursor or else for others. Every site is taken to cover 0.2 nm², to match the calculated one, to ignore its neighbours and to trap each molecule that strikes it while it's empty. Desorption follows from that by detailed balance. “At once” marks a constant over kT/h, about 10¹³ s⁻¹, where this theory fails and no spread is given. A reaction's rate is how fast an unreacted site is converted for good, if that were its only reaction. A product can fall back until its by-product leaves, or until a further step uses it up, which is assumed to take a second. Only the time that a site spends unreacted is counted, so a rate can exceed that step's. A reaction with no barrier, whose product lies below the bound molecule, is taken straight from the gas, with no wait as that molecule, so its rate is an upper limit. A layer's group that leaves as a molecule counts as lost only once it's in the gas. An H atom that splits off an arriving molecule on a metal is assumed not to return. The rate includes the wait for a molecule, so it can't exceed the collisions, and methods that all reach that limit may still differ on the barrier. Tunnelling, other conformers and a weakly bound molecule's free gliding are left out, so the spread isn't the whole error. These are single steps on an ideal face, and not rates of growth.", "celsius": [150, 250, 350], "pressures_Pa": {"precursor": 10, "inhibitor": 100, "co-reactant": 100}}, "surfaces": {"W(110)": {"is": "bare W(110)", "work_function_eV": {"r²SCAN+rVV10": 4.99}}, "SiO₂": {"is": "amorphous SiO₂ with 4.1 OH per nm²", "note": "This is one patch of 1.5 nm² of one glass, whose sites differ from each other and from other patches'. It has strained small rings, and hollows about 5 Å deep.", "its_form_here": "These are the values of another form of the surface, 0.02 eV below the prepared one in r²SCAN+rVV10, to which it relaxed once a molecule was taken off.", "slab's_band_edges_from_the_vacuum_eV": {"r²SCAN+rVV10": {"highest_filled": -7.92, "lowest_empty": -1.73}, "HSE06-D3(BJ)": {"highest_filled": -8.86, "lowest_empty": -1.55}}}}, "precursor_on_the_clean_surfaces": {"W(110)": {"cell": "1.13 nm², 64 atoms before the gas, 3×3 k-points and 540 eV", "whole_molecule": {"held_by": "1 bond between its O and the face's W, 3 bonds between its Al and the face's W and 1 bond between its C and the face's W", "shortest_distances_Å": {"its O to the face's W": 2.08, "its Al to the face's W": 2.77, "its C to the face's W": 2.5}, "its_most_stretched_bond": "Al–O, by 8%", "bader_charge_of_the_bound_molecule_e": 0.01, "binding_energy_eV": {"r²SCAN+rVV10": -3.0, "rev-vdW-DF2": -2.58, "optB88-vdW": -2.58, "spread": "0.42 eV (14%)"}, "vibrations": "calculated", "desorption": {"log10_prefactor_per_second_at_250_C": 20.0, "log10_rate_constant_per_second": {"r²SCAN+rVV10": [-15.2, -8.4, -3.9], "rev-vdW-DF2": [-10.2, -4.4, -0.5], "optB88-vdW": [-10.2, -4.4, -0.5], "spread": [5.0, 4.0, 3.4]}}}, "fastest_reaction_by_r²SCAN+rVV10_at_250_C": {"equation": "AlMe₂(OiPr) → AlC₄H₁₀O* + CH₃*", "doubts": ["Some of these results are doubtful; see the notes after them."], "sort": "a reaction in which its Al–C bond parts", "lengths_at_its_top_Å": {"Al–C, parting": 2.17}, "bader_charge_of_the_gas's_atoms_at_its_end_e": -0.39, "barrier_eV": {"r²SCAN+rVV10": 0.02, "rev-vdW-DF2": 0.03, "optB88-vdW": 0.04, "spread": "0.02 eV"}, "reaction_energy_eV": {"r²SCAN+rVV10": -3.46, "rev-vdW-DF2": -2.96, "optB88-vdW": -2.83, "spread": "0.63 eV (18%)"}, "vibrations": "calculated and estimated", "notes_on_the_results": {"doubts": ["Its top has no imaginary vibration among the atoms that were moved, so it's very flat, or needs more of the face to move.", "Its reaction energy is that of a lower form of the product, to which no way was calculated."]}}, "other_reactions": [{"equation": "AlMe₂(OiPr) → AlMe(OiPr)* + Me*", "doubts": ["Some of these results are doubtful; see the notes after them."], "r²SCAN+rVV10": {"reaction_energy_eV": -3.46}, "notes_on_the_results": {"doubts": ["Its top has no imaginary vibration among the atoms that were moved, so it's very flat, or needs more of the face to move.", "Its reaction energy is that of a lower form of the product, to which no way was calculated."]}}]}, "SiO₂": {"cell": "1.45 nm², 101 atoms before the gas, 1×1 k-points and 540 eV", "whole_molecule": {"held_by": "1 bond between its Al and the face's O and 1 hydrogen bond between its O and the face's H", "shortest_distances_Å": {"its Al to the face's O": 1.99, "its O to the face's H": 1.37}, "its_most_stretched_bond": "Al–O, by 5%", "bader_charge_of_the_bound_molecule_e": 0.12, "binding_energy_eV": {"r²SCAN+rVV10": -1.82, "rev-vdW-DF2": -1.62, "optB88-vdW": -1.93, "HSE06-D3(BJ)": -1.81, "ωB97M-V": -1.75, "spread": "0.31 eV (17%)"}, "vibrations": "calculated", "desorption": {"log10_prefactor_per_second_at_250_C": 20.6, "log10_rate_constant_per_second": {"r²SCAN+rVV10": [-0.5, 3.6, 6.3], "rev-vdW-DF2": [2.0, 5.5, 7.9], "optB88-vdW": [-1.8, 2.5, 5.4], "HSE06-D3(BJ)": [-0.4, 3.6, 6.3], "ωB97M-V": [0.4, 4.2, 6.9], "spread": [3.8, 3.0, 2.5]}}}, "fastest_reaction_by_r²SCAN+rVV10_at_250_C": {"equation": "O–H* + AlMe₂(OiPr) → O–AlMe₂* + iPrOH", "doubts": ["Some of these results are doubtful; see the notes after them."], "sort": "exchange of its OiPr with the face's O–H", "reaction_energy_with_the_by_product_in_the_gas_eV": {"r²SCAN+rVV10": -1.16, "rev-vdW-DF2": -0.99, "optB88-vdW": -1.08, "HSE06-D3(BJ)": -1.17, "ωB97M-V": -1.14, "spread": "0.18 eV (16%)"}, "desorption_barrier_of_the_by_product_eV": {"r²SCAN+rVV10": 0.92, "rev-vdW-DF2": 0.85, "optB88-vdW": 0.93, "HSE06-D3(BJ)": 0.87, "ωB97M-V": 0.87, "spread": "0.08 eV (9%)"}, "vibrations": "calculated", "notes_on_the_results": {"doubts": ["No barrier was found on the path to its product, so its rate is an upper limit."]}}, "other_reactions": [{"equation": "O–H* + AlMe₂(OiPr) → O–AlMe(OiPr)* + CH₄", "r²SCAN+rVV10": {"reaction_energy_with_the_by_product_in_the_gas_eV": -3.22}}, {"equation": "AlMe₂(OiPr) → AlC₄H₁₀O* + CH₃*", "r²SCAN+rVV10": {"reaction_energy_eV": -2.13}}]}}, "inhibitor_on_the_clean_surfaces": {"W(110)": {"cell": "1.13 nm², 64 atoms before the gas, 3×3 k-points and 510 eV", "whole_molecule": {"held_by": "10 bonds between its C and the face's W and 1 bond between its N and the face's W", "shortest_distances_Å": {"its C to the face's W": 2.19, "its N to the face's W": 2.28}, "its_most_stretched_bond": "C–C, by 6%", "bader_charge_of_the_bound_molecule_e": -1.12, "binding_energy_eV": {"r²SCAN+rVV10": -3.68, "rev-vdW-DF2": -3.2, "optB88-vdW": -2.91, "spread": "0.77 eV (21%)"}, "vibrations": "calculated", "desorption": {"log10_prefactor_per_second_at_250_C": 19.5, "log10_rate_constant_per_second": {"r²SCAN+rVV10": [-24.6, -16.1, -10.4], "rev-vdW-DF2": [-18.8, -11.5, -6.5], "optB88-vdW": [-15.3, -8.7, -4.2], "spread": [9.3, 7.4, 6.2]}}}, "fastest_reaction_by_r²SCAN+rVV10_at_250_C": {"equation": "aniline → NHPh* + H*, by N–H scission", "doubts": ["Some of these results are doubtful; see the notes after them."], "sort": "scission of its N–H bond", "lengths_at_its_top_Å": {"N–H, parting": 1.38}, "bader_charge_of_the_gas's_atoms_at_its_end_e": -1.82, "barrier_eV": {"r²SCAN+rVV10": 0.92, "rev-vdW-DF2": 0.89, "optB88-vdW": 0.91, "spread": "0.03 eV (3%)"}, "reaction_energy_eV": {"r²SCAN+rVV10": -3.94, "rev-vdW-DF2": -3.4, "optB88-vdW": -3.14, "spread": "0.80 eV (20%)"}, "vibrations": "calculated", "log10_prefactor_per_second_at_250_C": 13.5, "notes_on_the_results": {"doubts": ["By r²SCAN+rVV10 at 250 °C its H could return within a second, so its rate holds only if that H is carried off.", "Its reaction energy is that of a lower form of the product, to which no way was calculated."]}}, "log10_rate_of_the_fastest_reaction_per_site_per_second": {"r²SCAN+rVV10": [4.4, 5.3, 5.3], "rev-vdW-DF2": [4.8, 5.3, 5.3], "optB88-vdW": [4.5, 5.3, 5.3], "spread": [0.4, 0.0, 0.0]}, "other_reactions": [{"equation": "aniline → C₆H₆N* + H*, by C–H scission", "r²SCAN+rVV10": {"reaction_energy_eV": -3.82}}]}, "SiO₂": {"cell": "1.45 nm², 101 atoms before the gas, 1×1 k-points and 540 eV", "whole_molecule": {"held_by": "1 hydrogen bond between its N and the face's H", "shortest_distances_Å": {"its N to the face's H": 1.73}, "bader_charge_of_the_bound_molecule_e": 0.11, "binding_energy_eV": {"r²SCAN+rVV10": -1.13, "rev-vdW-DF2": -1.03, "optB88-vdW": -1.3, "HSE06-D3(BJ)": -1.16, "ωB97M-V": -1.17, "spread": "0.27 eV (24%)"}, "vibrations": "calculated", "desorption": {"log10_prefactor_per_second_at_250_C": 17.4, "log10_rate_constant_per_second": {"r²SCAN+rVV10": [5.1, 7.5, 9.0], "rev-vdW-DF2": [6.3, 8.5, 9.9], "optB88-vdW": [3.1, 5.8, 7.7], "HSE06-D3(BJ)": [4.7, 7.2, 8.8], "ωB97M-V": [4.7, 7.1, 8.7], "spread": [3.2, 2.7, 2.2]}}}, "fastest_reaction_by_r²SCAN+rVV10_at_250_C": {"equation": "OH* + aniline → NHPh* + H₂O", "doubts": ["Some of these results are doubtful; see the notes after them."], "sort": "condensation of its N–H with the face's O–H group", "lengths_at_its_top_Å": {"N–H, parting": 1.34, "O–H, parting": 1.34, "Si–N, forming": 1.85, "H–O, forming": 1.18}, "barrier_eV": {"r²SCAN+rVV10": 1.66, "rev-vdW-DF2": 1.54, "optB88-vdW": 1.68, "HSE06-D3(BJ)": 1.67, "ωB97M-V": 1.8, "spread": "0.26 eV (16%)"}, "desorption_barrier_of_the_by_product_eV": {"r²SCAN+rVV10": 0.5, "rev-vdW-DF2": 0.38, "optB88-vdW": 0.46, "HSE06-D3(BJ)": 0.39, "ωB97M-V": 0.47, "spread": "0.12 eV (24%)"}, "vibrations": "calculated", "log10_prefactor_per_second_at_250_C": 11.8, "notes_on_the_results": {"doubts": ["An approximate top stands in for its transition state, so its rate is rough.", "Its top is a saddle that a separate search of ours found, and wasn't converged again here."]}}, "log10_rate_of_the_fastest_reaction_per_site_per_second": {"r²SCAN+rVV10": [-6.4, -4.9, -4.1], "rev-vdW-DF2": [-5.8, -4.7, -4.0], "optB88-vdW": [-6.5, -3.6, -3.0], "HSE06-D3(BJ)": [-6.5, -4.7, -4.0], "ωB97M-V": [-8.1, -5.9, -5.0], "spread": [2.3, 2.3, 2.0]}, "other_reactions": [{"equation": "aniline → NHPh* + H*, by N–H scission, opening one of the face's Si–O bonds", "r²SCAN+rVV10": {"reaction_energy_eV": -0.46}, "notes_on_the_results": {"doubts": ["At 250 °C its product mostly falls back."]}}]}}, "inhibitor_layers": {"W(110)": {"form": "a layer of C₆H₆N from aniline, held by N–W and C–W bonds (aniline → C₆H₆N* + ½ H₂)", "molecules_in_the_cell": 4, "molecules_per_nm2": 2.7, "height_Å": 3.5, "bonds_to_the_face": {"N–W": {"for_each_molecule": 2.0, "mean_Å": 2.21}, "C–W": {"for_each_molecule": 6.0, "mean_Å": 2.4}}, "share_of_the_face_hidden_from_above": 0.9, "widest_opening_from_above_Å": 1.9, "widest_opening_with_one_missing_Å": 4.2, "energy_of_adding_the_first_eV": {"r²SCAN+rVV10": -3.16, "rev-vdW-DF2": -2.84, "optB88-vdW": -2.62, "spread": "0.54 eV (17%)"}, "loss_by_H₂O": {"equation": "C₆H₆N* + H₂O → aniline + OH*", "doubts": ["Some of these results are doubtful; see the notes after them."], "note": "In r²SCAN+rVV10 its top is crossed far faster than this, and the rate is set by the escape of what leaves.", "vibrations": "calculated", "notes_on_the_results": {"doubts": ["The layer is crowded, in that its weakest molecule gains 1.6 eV less than a lone one in r²SCAN+rVV10. Any one molecule's loss can relieve that, so a fast loss may only thin the layer."]}}}, "SiO₂": {"form": "a layer of C₆H₆N from aniline, held by N–Si bonds, in place of some of the face's OH (aniline + OH* → C₆H₆N* + H₂O)", "molecules_in_the_cell": 5, "molecules_per_nm2": 3.4, "height_Å": 3.9, "bonds_to_the_face": {"N–Si": {"mean_Å": 1.7}}, "hydrogen_bonds": {"the face's O–H to its N": {"for_each_molecule": 0.2, "mean_Å": 1.78}, "its N–H to the face's O": {"for_each_molecule": 0.2, "mean_Å": 2.17}}, "share_of_the_face_hidden_from_above": 0.81, "widest_opening_from_above_Å": 3.2, "widest_opening_with_one_missing_Å": 4.3, "energy_of_adding_the_first_eV": {"r²SCAN+rVV10": 0.11, "rev-vdW-DF2": 0.12, "optB88-vdW": -0.07, "HSE06-D3(BJ)": -0.05, "ωB97M-V": 0.0, "spread": "0.19 eV (173%)"}, "notes_on_the_results": {"doubts": ["By r²SCAN+rVV10 this form wouldn't be taken up in 100 s at 100 Pa and then stay for a second, between 100 and 300 °C, so the layer may not form.", "At 200 °C, with the inhibitor at 100 Pa and what it gives off at 0.1 Pa, this layer's free energy is about 0.4 eV a cell above that of a layer of 1 molecule, by r²SCAN+rVV10 and a lone molecule's thermal terms. So it would fill only with more of the inhibitor, or less of that gas."]}}}, "precursor_on_a_full_layer": {"W(110)": {"cell": "1.48 nm², with 136 atoms in the slab and its layer, 2×2 k-points and a cutoff of 540 eV", "whole_molecule": {"held_by": "bonding of its Al to an inhibitor's N", "shortest_distances_Å": {"its Al to an inhibitor's N": 2.01}, "height_of_its_Al_above_the_undisturbed_layer's_highest_heavy_atom_Å": -0.5, "bader_charge_of_the_bound_molecule_e": 0.01, "binding_energy_eV": {"r²SCAN+rVV10": -1.36, "rev-vdW-DF2": -1.06, "optB88-vdW": -1.31, "spread": "0.30 eV (22%)"}, "vibrations": "estimated", "desorption": {"log10_prefactor_per_second_at_250_C": 20.4, "log10_rate_constant_per_second": {"r²SCAN+rVV10": [5.1, 8.0, 10.0], "rev-vdW-DF2": [8.6, 10.9, 12.4], "optB88-vdW": [5.7, 8.5, 10.4], "spread": [3.5, 2.9, 2.4]}}}, "fastest_reaction_by_r²SCAN+rVV10_at_250_C": {"equation": "[C₆H₅N]H* + AlMe₂(OiPr) → [C₆H₅N]AlMe(OiPr)* + CH₄, where the inhibitor's group is in square brackets", "sort": "an attack at the inhibitor's own N–H", "lengths_at_its_top_Å": {"N–H, parting": 1.36, "Al–C, parting": 2.17, "H–C, forming": 1.46, "Al–N, forming": 1.9}, "barrier_eV": {"r²SCAN+rVV10": 1.29, "rev-vdW-DF2": 1.23, "optB88-vdW": 1.31, "spread": "0.08 eV (6%)"}, "top_eV": {"r²SCAN+rVV10": -0.07, "rev-vdW-DF2": 0.17, "optB88-vdW": 0.0, "spread": "0.24 eV"}, "reaction_energy_with_the_by_product_in_the_gas_eV": {"r²SCAN+rVV10": -1.25, "rev-vdW-DF2": -1.09, "optB88-vdW": -1.25, "spread": "0.16 eV (13%)"}, "desorption_barrier_of_the_by_product_eV": {"r²SCAN+rVV10": 0.2, "rev-vdW-DF2": 0.19, "optB88-vdW": 0.26, "spread": "0.07 eV (35%)"}, "vibrations": "estimated", "log10_prefactor_per_second_at_250_C": 12.4}, "log10_rate_of_the_fastest_reaction_per_site_per_second": {"r²SCAN+rVV10": [-2.2, -2.5, -2.7], "rev-vdW-DF2": [-5.0, -4.8, -4.7], "optB88-vdW": [-3.0, -3.2, -3.3], "spread": [2.8, 2.3, 2.0]}, "other_reactions": [{"equation": "AlMe₂(OiPr) → AlC₄H₁₀O* + CH₃*", "doubts": ["Some of these results are doubtful; see the notes after them."], "r²SCAN+rVV10": {"top_eV": -0.24, "reaction_energy_eV": -0.56}, "notes_on_the_results": {"doubts": ["At 250 °C its product mostly falls back.", "Its saddle wasn't followed down to the reactants and the products.", "The search moved inhibitors by up to 2.0 Å across the face, and the energies include that. No barrier to those moves was calculated, so the layer may block more than this shows."]}}, {"equation": "AlMe₂(OiPr) → AlMe(OiPr)* + Me*", "doubts": ["Some of these results are doubtful; see the notes after them."], "r²SCAN+rVV10": {"top_eV": -0.24, "reaction_energy_eV": -0.56}, "notes_on_the_results": {"doubts": ["At 250 °C its product mostly falls back.", "Its saddle wasn't followed down to the reactants and the products.", "The search moved inhibitors by up to 2.1 Å across the face, and the energies include that. No barrier to those moves was calculated, so the layer may block more than this shows."]}}]}, "SiO₂": "It wasn't calculated, since this layer isn't shown to stay at any of these temperatures, by any of the methods."}, "precursor_on_a_layer_with_one_molecule_missing": {"W(110)": {"cell": "1.48 nm², with 123 atoms in the slab and its layer, 2×2 k-points and a cutoff of 540 eV", "not_searched": ["No further reaction was searched, since in the learned potential the precursor reacts freely with the face itself."], "whole_molecule": {"held_by": "bonding of its Al to the face's W, bonding of its O to the face's W and bonding of its C to the face's W", "shortest_distances_Å": {"its Al to the face's W": 2.76}, "height_of_its_Al_above_the_undisturbed_layer's_highest_heavy_atom_Å": -0.2, "bader_charge_of_the_bound_molecule_e": -0.1, "binding_energy_eV": {"r²SCAN+rVV10": -2.18, "rev-vdW-DF2": -1.78, "optB88-vdW": -1.87, "spread": "0.40 eV (18%)"}, "vibrations": "estimated", "desorption": {"log10_prefactor_per_second_at_250_C": 21.9, "log10_rate_constant_per_second": {"r²SCAN+rVV10": [-3.2, 1.7, 4.9], "rev-vdW-DF2": [1.6, 5.5, 8.1], "optB88-vdW": [0.6, 4.7, 7.5], "spread": [4.8, 3.8, 3.2]}}}, "fastest_reaction_by_r²SCAN+rVV10_at_250_C": {"equation": "AlMe₂(OiPr) → AlC₄H₁₀O* + CH₃*", "doubts": ["Some of these results are doubtful; see the notes after them."], "sort": "a reaction in which its Al–C bond parts", "lengths_at_its_top_Å": {"Al–C, parting": 2.39}, "barrier_eV": {"r²SCAN+rVV10": 0.09, "rev-vdW-DF2": 0.06, "optB88-vdW": 0.1, "spread": "0.04 eV"}, "top_eV": {"r²SCAN+rVV10": -2.09, "rev-vdW-DF2": -1.72, "optB88-vdW": -1.77, "spread": "0.37 eV (18%)"}, "reaction_energy_eV": {"r²SCAN+rVV10": -2.44, "rev-vdW-DF2": -2.06, "optB88-vdW": -2.04, "spread": "0.40 eV (16%)"}, "vibrations": "estimated", "log10_prefactor_per_second_at_250_C": 12.9, "notes_on_the_results": {"doubts": ["By r²SCAN+rVV10 at 250 °C its product mostly falls back, so its rate rests on the assumed further step, and would be higher if that is quicker, as when its parts move apart on the metal or one of them desorbs."]}}, "log10_rate_of_the_fastest_reaction_per_site_per_second": {"r²SCAN+rVV10": [3.5, 2.9, 1.8], "rev-vdW-DF2": [3.6, 1.8, -1.2], "optB88-vdW": [2.5, 1.6, -1.3], "spread": [1.1, 1.3, 3.1]}}, "SiO₂": "It wasn't calculated, since this layer isn't shown to stay at any of these temperatures, by any of the methods."}, "comparison": {"about": "These are calculated steps on ideal slabs, and no forecast of whether or where a film grows, even where the methods agree. A rule that we built on such steps called 22 of 50 published cases of selective deposition rightly (44%), where always saying “no selectivity” gets 25. What follows comes from the same states as the rates above. The precursor's uptake is how often an empty site gains it for at least a second. Where the bound molecule stays that long, every collision is assumed to count, less any that a calculated saddle before that state turns back. Otherwise it's the collisions times the chance of its likeliest reaction that leaves its central atom there. It has a range where a product can fall back or carry that atom off, or where the whole molecule, if it ignored its neighbours, would fill most sites but leaves within a second, as the further step that uses that state up takes a second or no time. Where r²SCAN+rVV10 has a by-product leave within that second, its calculated exit is the further step, and gives no range. By our own criterion the inhibitor stays where a lone molecule takes the layer's form within 100 s at 100 Pa, and then can't return to the gas within a second. A form that loses an H to a metal, or an acidic one to a bare metallic nitride's N or a metal's adsorbed O (whose hop to the metal is assumed), stays instead unless it's over 0.2 eV uphill in free energy, with that H adsorbed or gone as H₂ at 0.1 Pa, and always where we lack the H's energy. The layer is then taken to be complete, unless heat removes one of its molecules, or takes one over the top of a scission on a metal (other than a β hydrogen's), within a second, which may only thin it, and the precursor then has no rate. Nor has it where a form that wouldn't last crosses such a top, or loses one of two fragments other than H, sooner than it returns to the gas. Otherwise, where no form stays the surface is taken to be clean, though a few molecules may still break there, and where only another form does, whose layer wasn't calculated, the precursor has no rate. A layer is full by our own cut-off on what a further molecule gains, and a missing molecule's site is as it was before the inhibitor came. Further bonds, cross-links and reactions of a molecule's leftover ligands are left out, and only a few sorts of loss were searched. A form that has given off a by-product is assumed not to return, though on a hydroxylated oxide it might, by taking a neighbouring OH's proton.", "the_inhibitor's_fate": {"W(110)": {"note": "These leave out its decomposition, which has no calculated rate.", "r²SCAN+rVV10": ["stays unless it decomposes", "stays unless it decomposes", "stays unless it decomposes"], "rev-vdW-DF2": ["stays unless it decomposes", "stays unless it decomposes", "stays unless it decomposes"], "optB88-vdW": ["stays unless it decomposes", "stays unless it decomposes", "stays unless it decomposes"]}, "SiO₂": {"r²SCAN+rVV10": ["reacts too slowly to stay", "reacts too slowly to stay", "reacts too slowly to stay"], "rev-vdW-DF2": ["reacts too slowly to stay", "reacts too slowly to stay", "reacts too slowly to stay"], "optB88-vdW": ["reacts too slowly to stay", "reacts too slowly to stay", "reacts too slowly to stay"], "HSE06-D3(BJ)": ["reacts too slowly to stay", "reacts too slowly to stay", "reacts too slowly to stay"], "ωB97M-V": ["reacts too slowly to stay", "reacts too slowly to stay", "reacts too slowly to stay"]}}, "log10_of_the_precursor's_uptake_on_W(110)_over_that_on_SiO₂": {"without the inhibitor": {"r²SCAN+rVV10": [0.0, 0.0, 0.0], "rev-vdW-DF2": [0.0, 0.0, 0.0], "optB88-vdW": [0.0, 0.0, 0.0], "spread": [0.0, 0.0, 0.0]}}, "at_250_C": {"the inhibitor": "By r²SCAN+rVV10, on W(110) the inhibitor stays unless it decomposes, and on SiO₂ it reacts too slowly to stay. On W(110) no rate is given for the layer's loss by heat. On SiO₂ the inhibitor would react in about 10^4.9 s, so a longer dose or a slightly lower barrier would leave some of it. On SiO₂ the inhibitor's own barrier is rough, as its top is no saddle.", "without the inhibitor": "By r²SCAN+rVV10, on W(110) the precursor binds by 3.0 eV and stays, and is assumed to be taken up at every collision, which is an upper limit, as any barrier on its way in is left out. On SiO₂ the precursor is taken up by reacting (O–H* + AlMe₂(OiPr) → O–AlMe₂* + iPrOH), at about 10^4 s⁻¹. On SiO₂ DFT didn't search for a barrier on the way to that path's start, so the rate may be too high. Its calculated uptake is within tenfold on the two by all 3 methods. It's over 1 s⁻¹ on both by all 3 methods."}}, "run_times": {"about": "Measured hours of all the calculations that this pair draws on, most of which other records share. A card is a GPU.", "programs": ["dft", "dft", "PET-MAD-S 1.6.0", "simple-dftd3 1.7"], "r²SCAN+rVV10": {"core_hours": 1375.0}, "rev-vdW-DF2": {"core_hours": 207.86}, "optB88-vdW": {"core_hours": 194.62}, "HSE06-D3(BJ)": {"core_hours": 13.03, "card_hours": 0.12}, "ωB97M-V": {"core_hours": 34.05, "card_hours": 0.22}, "searches, and other runs": {"core_hours": 523.52, "card_hours": 0.28}}}